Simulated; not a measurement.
{"formula": "Ca5Y3Se8", "space_group": "R-3m", "property": "relaxed structure and formation energy", "method": {"name": "r²SCAN+rVV10", "program": "dft"}, "notes": ["A learned potential took the relaxation's first steps, and DFT finished it. No distortion of lower symmetry was looked for, except any that an order of spins or orbitals brings, so the crystal may be unstable against one.", "The hull is built from a list of measured and predicted phases of these elements, in the same method. Most of those were relaxed by a learned potential and then loosely by DFT, which in a few left the potential's cell as it was.", "In our tests the cohesive energies of 22 transition metals missed by 0.4 eV per atom on average, and a compound carries its elements' errors in proportion.", "The states at the Fermi level are averaged over about 0.1 eV.", "A label such as Ca1 counts that element's sites, in the structure's order.", "The formation energy is relative to fcc Ca, hcp Y (ferromagnetic in r²SCAN+rVV10, unlike the real metal; the moments lower that metal by about 40 meV per Y atom) and trigonal Se.", "Our list of phases has no other structure of this formula, so none was compared."], "structure": {"cell": {"a": 8.214, "c": 20.277}, "sites": [["Ca", "3a", 0, 0, 0], ["Ca", "3b", 0, 0, 0.5], ["Ca", "9d", 0.5, 0, 0.5], ["Y", "9e", 0.5, 0, 0], ["Se", "6c", 0, 0, 0.2512], ["Se", "18h", 0.1656, 0.8344, 0.5845]], "relaxed_in": "r²SCAN+rVV10", "before_relaxation": {"source": "a calculated one from the Alexandria database", "space_group": "R-3m", "cell": {"a": 8.28, "c": 20.463}, "sites": [["Ca", "3a", 0, 0, 0], ["Ca", "3b", 0, 0, 0.5], ["Ca", "9d", 0.5, 0, 0.5], ["Y", "9e", 0.5, 0, 0], ["Se", "6c", 0, 0, 0.2514], ["Se", "18h", 0.1654, 0.8346, 0.5846]]}}, "values": {"formation_energy_eV_per_atom": -2.213, "energy_above_hull_meV_per_atom": 15, "cohesive_energy_eV_per_atom": 5.07, "band_gap_eV": 0.0, "states_at_fermi_level_per_eV_per_atom": 0.33, "unenhanced_sommerfeld_coefficient_mJ_per_K2_per_mol_of_atoms": 0.79, "density_g_per_cm3": 4.62, "volume_Å3_per_atom": 24.68, "magnetic_order": "none", "dimensions_of_bonding": 3, "is_polar": false, "nearest_neighbours_Å": {"Y–Se": 2.89, "Ca–Se": 2.91}, "neighbours": {"Ca1": "6 Se at 2.91 Å [CaSe₆ octahedron]", "Ca2": "6 Se at 2.91 Å [CaSe₆ octahedron]", "Ca3": "6 Se at 2.93 Å [CaSe₆ octahedron]", "Y": "6 Se (4 at 2.89 and 2 at 2.90 Å) [YSe₆ octahedron]", "Se1": "3 Y at 2.90 Å and 3 Ca at 2.93 Å", "Se2": "2 Y at 2.89 Å and 4 Ca (2 at 2.91 and 2 at 2.93 Å)"}, "lowest_mixture_of_other_formulas": [{"formula": "CaY2Se3", "space_group": "P-3m1", "share_of_atoms": 0.562, "formation_energy_eV_per_atom": -2.143, "structure_is_from": "OQMD"}, {"formula": "CaSe", "space_group": "Fm-3m", "share_of_atoms": 0.438, "formation_energy_eV_per_atom": -2.337, "structure_is_from": "the Materials Project"}], "energy_above_that_mixture_meV_per_atom": 15}, "notes_on_the_results": {"notes": ["Through their 6 Se, Ca1 and Ca2 each share edges with 6 Ca and 6 Y, and corners with 6 Ca (Ca–Se–Ca 179°). Through its 6 Se, Ca3 shares edges with 8 Ca and 4 Y, and corners with 6 Y. Through its 6 Se, Y shares edges with 8 Ca and 4 Y, and corners with 6 Ca.", "The relaxed crystal is itself among the listed phases, one from Alexandria.", "No lower state came from starting with parallel or opposed spins."], "on_the_method": {"known_error": "On compounds with a large volume per atom in our tests, it missed measured formation enthalpies by 0.06 eV per atom and volumes by 1.7% on average. Its competing phases and elements may have used any of our builds. Put on one zero, their energies agreed within 0.13 meV per atom in nine of ten, but about one magnetic run in fifty ended in another state."}}, "run_times": {"relaxation_and_ground_state": ["The learned potential PET-MAD, first guess at the structure, which DFT may not use (16 atoms): 12 s on 4 vCPUs (Intel Xeon).", "r²SCAN+rVV10 single point, 7 runs (16 atoms): from 8 s (108 k-points, light settings) to 52 s (6×6×6 k-mesh) on 4 vCPUs (Intel Xeon), summing to 3.2 min.", "r²SCAN+rVV10 single point, 2 runs (spin-polarised, light settings): 12 s (16 atoms, 108 k-points) and 17 s (32 atoms, 49 k-points) on 16 vCPUs.", "r²SCAN+rVV10 single point, 2 runs (32 atoms, spin-polarised, light settings): 3 s (49 k-points) and 4 s (54 k-points) on one H100 GPU.", "r²SCAN+rVV10 relaxation, 2 runs (16 atoms): 41 s (6×6×6 k-mesh, 3 steps) and 55 s (98 k-points, 5 steps) on 4 vCPUs (Intel Xeon).", "r²SCAN+rVV10 single point with band energies (16 atoms, 5×5×5 k-mesh, bands at 65 k-points): 18 s on 16 vCPUs (AMD EPYC).", "Together these used 32 vCPU-minutes and 7 s of an H100."]}}